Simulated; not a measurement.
{"material": "amorphous Sb₃₄Ge₁₅Se₅₁", "family": "selector and phase-change alloys", "design": {"base": "Se", "second": "Sb", "second_percent": 34, "third": "Ge", "third_percent": 15, "fourth": null, "fourth_percent": 0}, "nominal_atomic_percent": {"Ge": 15.0, "Sb": 34.0, "Se": 51.0}, "method": "One cell of this glass, which learned potentials quenched from the melt and DFT then relaxed. One cell's values scatter about the glass's. The melts were cooled under a load, which was chosen to bring six trial glasses near their measured densities. So fast a quench leaves more disorder than a real glass has, and the composition may really crystallise or unmix. VASP then calculated the cells in r²SCAN+rVV10 at one k-point, without spin. A cell counts as relaxed if no force is over 0.15 eV/Å. A learned potential proposes how the ions follow a strain or a field, and directions in which it slides are pinned. That can leave one cell's modulus a fifth too high. The moduli are Voigt's averages, an upper bound. Neighbours are counted within 0.4 Å of the sum of their covalent radii but not across four-membered rings, and their means are over the atoms. The mean bond length averages each kind of bond's median. The formation energy is from the elements' crystals and molecules, whose runs had their own cutoff and k-meshes, with no correction. The electrons' responses are plain r²SCAN's. The spectrum is of independent electrons on a finer mesh, with the empty bands raised by HSE06's shift. Tauc's line is fitted where α is 100,000 to 400,000 per cm. The index is at 1550 nm, from that spectrum alone. The index leaves out the defects' absorption, below the Tauc gap or under 0.25 eV in r²SCAN. A nearly gapless cell's index can be a fifth from the others'.", "check_against_measurements": {"summary": "Against measurements on chalcogenide films and glasses, this method's mean error, and its root-mean-square error in a change, were: density 3% low and 4% (32 cases, and 1 with no value); Young's modulus 14% low and 20% (32 cases); index 7% high and 11% (18 cases); dielectric constant κ 4% high and 24% (8 cases, and 2 with no value); Tauc gap 22% low and 29% (27 cases). Over amorphous materials of all sorts, they were 1% high and 2% for 50 bond lengths, and 1% high and 13% for 53 coordination numbers. Between like materials the Tauc gap did no better than predicting no change. There were too few cases to judge dielectric constant κ. No formation energy or thermal conductivity was compared.", "properties": {"density": {"bar": "met", "least_change_taken_as_resolved": "10%"}, "Young's modulus": {"bar": "missed, with an error in a change of 20%, against a bar of 13% and 44% for predicting no change", "least_change_taken_as_resolved": "22%"}, "refractive index": {"bar": "missed, with an error in a change of 11%, against a bar of 3.5% and 22% for predicting no change", "least_change_taken_as_resolved": "13%"}, "mean bond length": {"bar": "missed, with an error in a change of 2.7% among films, against a bar of 2% and 22% for predicting no change", "least_change_taken_as_resolved": "4%"}, "mean coordination number": {"bar": "missed, with an error in a change of 13% (15% among films), against a bar of 10% and 69% for predicting no change", "least_change_taken_as_resolved": "17%"}}, "failed": {"Tauc gap, between like materials": "an error in a change of 29%, against a bar of 9% and 24% for predicting no change"}}, "atoms_in_the_cell": {"Ge": 15, "Sb": 34, "Se": 51}, "density_g_per_cm3": 5.103, "youngs_modulus_gpa": 20.601, "mean_coordination": 2.72, "mean_bond_length_angstrom": 2.604, "formation_energy_ev_per_atom": -0.127, "static_dielectric_constant": 21.056, "refractive_index": 3.57, "tauc_gap_ev": 1.041, "bulk_modulus_gpa": 18.001, "shear_modulus_gpa": 7.867, "electronic_dielectric_constant": 11.5, "hse06_gap_between_levels_at_gamma_ev": 0.639, "failures": [], "structure_from_the_learned_potential": {"cubic_cell_side_angstrom": 14.389, "positions_angstrom": {"Ge": [[2.862, 12.628, 6.862], [9.142, 4.285, 3.975], [2.111, 9.461, 9.337], [0.92, 11.224, 6.22], [9.287, 1.515, 9.87], [5.612, 8.956, 1.563], [1.765, 2.817, 3.039], [1.77, 12.072, 13.049], [9.196, 12.207, 7.438], [3.682, 6.149, 2.436], [7.14, 12.007, 2.218], [12.382, 3.144, 3.107], [10.829, 7.78, 13.608], [14.348, 5.561, 5.369], [10.065, 9.052, 7.234]], "Sb": [[0.852, 12.647, 10.633], [4.647, 0.341, 10.321], [4.19, 3.798, 12.548], [7.695, 2.076, 6.955], [6.126, 5.711, 5.154], [11.333, 0.055, 8.685], [6.441, 2.517, 11.121], [7.995, 12.275, 11.09], [12.318, 11.553, 4.102], [9.527, 4.271, 12.398], [5.342, 14.36, 3.887], [3.004, 14.3, 13.908], [12.584, 13.362, 11.565], [7.288, 9.458, 13.83], [6.179, 10.022, 7.867], [5.107, 6.58, 13.097], [0.291, 6.791, 12.055], [11.982, 11.756, 13.932], [13.101, 8.195, 7.87], [1.421, 8.758, 0.504], [1.142, 4.295, 9.291], [6.299, 5.132, 8.021], [10.992, 0.844, 0.446], [2.986, 7.554, 11.138], [2.906, 7.908, 4.298], [14.305, 0.265, 6.304], [0.546, 0.364, 1.085], [7.014, 1.135, 13.587], [3.243, 10.014, 2.374], [11.267, 3.753, 0.332], [5.643, 13.173, 12.539], [8.03, 8.405, 10.725], [11.821, 7.577, 3.132], [1.381, 8.66, 6.903]], "Se": [[11.002, 3.013, 10.732], [9.034, 4.198, 1.593], [12.116, 9.354, 5.414], [2.388, 0.981, 11.591], [3.418, 5.471, 9.594], [0.094, 11.575, 0.335], [1.862, 5.539, 6.681], [8.738, 4.266, 7.851], [13.153, 0.933, 13.218], [7.926, 13.689, 3.655], [8.55, 10.586, 5.885], [8.404, 11.706, 0.228], [0.558, 11.514, 3.879], [13.754, 6.219, 9.655], [5.832, 9.783, 10.489], [13.562, 12.384, 7.388], [5.271, 2.709, 7.591], [12.335, 6.035, 6.521], [10.924, 3.31, 5.117], [0.728, 3.013, 0.948], [10.754, 6.455, 11.634], [13.062, 1.832, 7.979], [8.585, 6.496, 4.713], [3.549, 11.438, 8.917], [7.2, 2.973, 4.461], [12.463, 6.78, 0.578], [10.5, 10.914, 8.915], [5.003, 12.98, 1.707], [7.763, 7.862, 8.152], [6.931, 9.93, 3.304], [4.949, 12.468, 5.694], [2.156, 0.537, 3.397], [0.738, 4.268, 12.008], [10.233, 14.004, 6.33], [11.76, 9.988, 2.089], [11.377, 9.759, 12.393], [2.443, 6.259, 0.38], [14.378, 3.179, 4.738], [7.246, 12.99, 8.658], [5.111, 8.148, 5.724], [2.255, 0.468, 7.46], [4.992, 2.511, 0.286], [3.78, 3.952, 3.427], [0.062, 10.113, 10.388], [9.402, 14.36, 11.822], [8.877, 7.752, 0.565], [6.94, 6.14, 11.281], [3.013, 9.969, 13.118], [0.006, 6.843, 3.349], [12.195, 0.701, 2.753], [5.964, 6.544, 1.784]]}}, "structure_relaxed_by_dft": {"cubic_cell_side_angstrom": 14.442, "positions_angstrom": {"Ge": [[2.883, 12.583, 6.944], [9.258, 4.4, 3.98], [2.074, 9.527, 9.392], [0.948, 11.21, 6.303], [9.361, 1.498, 9.781], [5.611, 9.019, 1.438], [1.775, 2.823, 3.072], [1.805, 12.189, 13.088], [9.199, 12.136, 7.438], [3.744, 6.233, 2.356], [7.095, 12.096, 2.234], [12.438, 3.105, 3.193], [10.86, 7.818, 13.64], [14.421, 5.483, 5.419], [9.985, 8.953, 7.253]], "Sb": [[0.846, 12.743, 10.653], [4.576, 0.464, 10.36], [4.237, 3.847, 12.857], [7.98, 2.204, 6.948], [6.158, 5.709, 5.134], [11.398, 14.413, 8.688], [6.335, 2.653, 11.205], [7.903, 12.315, 11.123], [12.521, 11.476, 4.003], [9.647, 4.087, 12.512], [5.323, 14.392, 4.036], [2.923, 0.058, 13.972], [12.638, 13.487, 11.62], [7.384, 9.583, 13.845], [6.146, 10.091, 7.951], [5.199, 6.674, 13.107], [0.282, 6.867, 12.089], [12.014, 11.767, 13.887], [13.175, 8.267, 7.8], [1.345, 8.893, 0.56], [1.0, 4.324, 9.379], [6.231, 5.096, 8.026], [10.96, 0.896, 0.503], [2.984, 7.575, 11.111], [2.972, 7.933, 4.279], [14.34, 0.149, 6.215], [0.461, 0.375, 1.099], [7.057, 1.204, 13.634], [3.26, 10.062, 2.388], [11.494, 3.777, 0.357], [5.573, 13.32, 12.561], [8.085, 8.435, 10.779], [11.935, 7.512, 3.102], [1.471, 8.641, 6.951]], "Se": [[11.116, 2.899, 10.785], [9.305, 4.518, 1.609], [12.113, 9.329, 5.363], [2.274, 1.005, 11.599], [3.364, 5.388, 9.724], [0.075, 11.713, 0.28], [1.873, 5.528, 6.749], [8.751, 4.467, 7.94], [13.17, 0.964, 13.347], [7.92, 13.665, 3.772], [8.477, 10.508, 5.911], [8.339, 11.883, 0.197], [0.726, 11.54, 3.936], [13.781, 6.36, 9.684], [5.84, 9.77, 10.583], [13.582, 12.361, 7.373], [5.473, 2.585, 7.521], [12.412, 6.052, 6.553], [10.982, 3.38, 5.213], [0.656, 3.043, 1.02], [10.694, 6.391, 11.736], [13.054, 1.745, 7.849], [8.59, 6.589, 4.702], [3.565, 11.485, 9.067], [7.302, 3.113, 4.442], [12.533, 6.79, 0.505], [10.432, 10.828, 8.955], [5.009, 13.189, 1.749], [7.735, 7.866, 8.221], [6.899, 9.958, 3.226], [4.836, 12.288, 5.603], [2.249, 0.55, 3.377], [0.527, 4.33, 12.064], [10.259, 13.911, 6.331], [12.349, 9.824, 1.977], [11.499, 9.743, 12.352], [2.353, 6.387, 0.4], [14.442, 3.085, 4.825], [7.21, 12.95, 8.631], [5.119, 8.191, 5.767], [2.251, 0.385, 7.399], [5.233, 2.62, 0.497], [3.72, 4.096, 3.5], [0.077, 10.193, 10.504], [9.372, 14.379, 11.753], [9.003, 8.007, 0.66], [7.058, 6.135, 11.421], [2.998, 10.058, 13.213], [14.438, 6.657, 3.337], [12.054, 0.665, 2.848], [6.023, 6.572, 1.603]]}}, "run_times": ["melt and quench on a learned NEP in LAMMPS, and an anneal on PET-MAD-S 1.6, 6 runs (100 atoms): 1,089 to 1,345 s each on 4 vCPUs (AMD EPYC).", "r²SCAN+rVV10 relaxation in VASP, 6 runs (100 atoms): 317 to 2,112 s each on 16 vCPUs (AMD EPYC, Intel Xeon).", "r²SCAN response to a field in VASP, with no result: 9,699 s on 16 vCPUs (AMD EPYC).", "r²SCAN+rVV10 elastic constants in VASP, 6 runs (100 atoms): 649 to 1,193 s each on 16 vCPUs (AMD EPYC, Intel Xeon).", "HSE06 levels in VASP, 4 runs (100 atoms): 200 to 274 s each on 16 vCPUs (AMD EPYC).", "r²SCAN optical spectrum in VASP, 4 runs (100 atoms): 324 to 557 s each on 16 vCPUs (AMD EPYC, Intel Xeon).", "r²SCAN response to a field in VASP, 3 runs (100 atoms): 1,813 to 4,313 s each on 16 vCPUs (AMD EPYC).", "r²SCAN+rVV10 force constants in VASP, 3 runs (100 atoms): 376 to 806 s each on 16 vCPUs (AMD EPYC, Intel Xeon)."]}